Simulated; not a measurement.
{"formula": "Y6ZnAl5", "space_group": "Cmmm", "property": "optical response and colour of a metal", "method": {"name": "r²SCAN", "program": "dft", "known_error": "In our tests on 21 metals, its reflectance near 633 nm missed the measured one by 4 percentage points in the median, but by 19 to 28 in copper, TiN and AuAl₂, and in an earlier test by 38 in VN."}, "notes": ["The spectrum is that of independent particles, without local fields or spin–orbit coupling. The free electrons' damping isn't calculated, but taken as 0.1 eV. The transitions between bands are smeared by 0.1 eV, and their lifetimes, which would smooth peaks and dips, are left out.", "A reflectance is a flat surface's at normal incidence, and the colour is that of its mirror reflection in daylight. They and ε are means over polarisations. The film is free-standing and has that mean ε, and the sunlight is AM1.5G. The sphere is far smaller than the wavelength, and a value for a range is a mean over photon energy.", "The lowest plasmon is taken as the first energy at which ε₁ rises through zero with an ε₂ under 2, or under 5 if that zero is sharp. The strongest peak of energy loss can lie far higher. Over 8 eV ε₁ often grazes zero, so the plasmon can be many eV wide, and another zero could have counted. Its energy hasn't been tested against measurement."], "values": {"unscreened_plasma_energy_of_free_electrons_eV": 3.35, "least_unscreened_plasma_energy_over_polarisations_eV": 3.17, "polarisation_of_plasmon_and_onset": "none, as they are those of the mean ε", "lowest_plasmon_eV": 13.5, "interband_onset_eV": null, "reflectance_percent": {"450 nm": 58, "550 nm": 61, "633 nm": 61, "650 nm": 62}, "permittivity_at_633_nm": {"ε1": -1.3, "ε2": 31}, "interband_ε2": {"0.5 eV": 4.3, "0.75 eV": 4.8, "1 eV": 10, "1.25 eV": 23, "1.5 eV": 42, "2 eV": 30, "3 eV": 16, "5 eV": 4.2}, "plasmonic_quality_−ε1/ε2_at_633_nm": 0.04, "colour_CIELAB": {"L*": 82, "a*": 0, "b*": 3, "C*": 3}, "sunlight_absorbed_by_an_opaque_piece_percent": 43, "daylight_through_a_10_nm_film_percent": 17, "width_of_hyperbolic_range_eV": 0.0, "absorption_of_a_small_sphere_in_water_um2_per_um3": {"400 to 700 nm": 12, "700 to 1350 nm": 2.4}, "mean_interband_ε2_from_800_to_2500_nm": 17}, "structure": {"cell": {"a": 5.089, "b": 15.275, "c": 7.188}, "sites": [["Y", "4k", 0, 0, 0.2466], ["Y", "8n", 0, 0.335, 0.2483], ["Zn", "2b", 0.5, 0, 0], ["Al", "2c", 0.5, 0, 0.5], ["Al", "4i", 0, 0.1665, 0], ["Al", "4j", 0, 0.1675, 0.5]], "relaxed_in": "r²SCAN", "starting_structure": "a calculated one from the Alexandria database"}, "ground_state": {"method": "r²SCAN", "program": "dft", "energy_above_hull_meV_per_atom": 23, "magnetic_order": "none"}, "notes_on_the_results": {"notes": ["The free electrons' plasma energy is 3.35 eV (3.2 along a, 3.5 along b and 3.4 along c). The mean ε₁ first rises through zero at 0.65 eV, but with an ε₂ of 7.9 that is too damped to count as a plasmon. The lowest zero that is sharp, or has little loss, is the plasmon at 13.50 eV.", "Up to 8 eV, the mean ε₂ of the transitions between bands has local peaks of 43 at 1.6 eV and 6.8 at 6.6 eV. It is already over 1 at 0.3 eV, the lowest energy that is looked at, so no onset is given. A clear window, in which it stays under 1 just above the plasmon, is looked for only where the plasmon lies under 5 eV.", "Between 0.5 and 5 eV, a small sphere of it in water absorbs with its most prominent peak at 0.63 eV, where its cross-section for each volume is 8.2 μm² per μm³ and ε is −3.1 + 7.2i for the polarisation that absorbs most. By 5 eV that cross-section has risen further, to 126. The sphere's plasmon needs ε₁ near −3.5 and a small ε₂."]}, "run_times": {"this_property": ["r²SCAN single point with independent-particle optics (12 atoms, 216 k-points, 108-point k-mesh for the optics, 158 bands, k·p interpolation between the k-points): 2.0 min on 4 vCPUs (AMD EPYC)."]}}